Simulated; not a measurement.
{"formula": "Bi2WO4(TeO3)2", "space_group": "C2/c", "property": "doping limits", "method": {"name": "r²SCAN+rVV10 supercells of the charged native defects, at one k-point, corrected for their size, and set against HSE06's band edges", "program": "VASP 6.6.1, with our DFT code for the band edges and the permittivity, and pydefect 0.10.1 for the correction", "known_error": "Where two crystals' limits differed by 0.75 eV or more, the one with the lower value had reached the higher measured carrier density in 26 of 26 p-type pairs, mostly against three oxides, and 36 of 47 n-type ones, and in wide gaps the limits can be too hopeful by 0.7 eV or more."}, "notes": ["A limit is the Fermi level at which the first of these native defects costs nothing, and says nothing of whether a dopant dissolves or is shallow.", "The remaining notes are on the crystal's structure and ground state.", "Without spin–orbit coupling, a wide gap in r²SCAN+rVV10 of an oxide of Bi is typically within about 10% of the measured edge of absorption.", "With spin–orbit coupling a gap in r²SCAN+rVV10 is usually too narrow, so it needn't be nearer the real one than the gap without."], "caution": "The crystal's structure or ground state is in some doubt; see the notes after the results.", "values": {"host_band_gap_eV": 3.9, "p_type_limit_above_valence_band_eV": 1.17, "n_type_limit_below_conduction_band_eV": 1.21, "growth_for_these_limits": "the best for each doping"}, "structure": {"cell": {"a": 12.478, "b": 5.584, "c": 12.224, "beta": 91.19}, "sites": [["Bi", "8f", 0.0921, 0.2443, 0.0463], ["W", "4e", 0, 0.8142, 0.25], ["Te", "8f", 0.1928, 0.2682, 0.3581], ["O", "8f", 0.0021, 0.0961, 0.8998], ["O", "8f", 0.0761, 0.3942, 0.4383], ["O", "8f", 0.1101, 0.3849, 0.7409], ["O", "8f", 0.1156, 0.1096, 0.2453], ["O", "8f", 0.2186, -0.0024, 0.4499]], "relaxed_in": "r²SCAN+rVV10", "starting_structure": "a calculated one from the Materials Project"}, "ground_state": {"method": "r²SCAN+rVV10", "program": "our DFT code", "energy_above_hull_meV_per_atom": 0, "magnetic_order": "none"}, "notes_on_the_results": {"notes": ["The limits are from vacancies of Bi, W, Te and O; the vacancy of a whole TeO₃ ion; interstitial Bi, W, Te and O; the antisites O on Bi, O on Te, O on W, Bi on O, Bi on Te, Te on O, Te on Bi, W on O, W on Bi, W on Te, Bi on W and Te on W. Of the sites of O, only three were calculated. Net charges are in brackets, with any spin. With its electrons paired, each is taken at its usual charges, or, if it has none, at growing charges of both signs, up to one that is too great for it, and beyond 4 only as far as its ions' full charges lead. Unpaired electrons are tried where one of those states has a level for them. A listed state needn't be the defect's stable one anywhere in the gap, and at a high charge may include carriers that the host traps beside it. No molecular ion was calculated as an interstitial. The supercell has 90 atoms, and its images lie 10.4 Å apart. There, at one mean-value k-point, away from Γ, VASP relaxed 213 defect structures with PBEsol, and then, with r²SCAN+rVV10, each defect's best at each charge that it held. A relaxation stops, often at its first step in the second functional, once it is predicted to gain under 4 meV more in the first or 8 meV in the second, and that gain is counted. One that runs out of steps may have up to 50 meV left. The size correction (after Kumagai and Oba) uses a static permittivity of 17 to 32 by axis.", "Aligned by the mean electrostatic potential, HSE06's valence-band top lies 0.50 eV below r²SCAN+rVV10's, and its conduction-band bottom 0.35 eV above r²SCAN+rVV10's, whose gap is 3.06 eV with the supercell's settings. These values leave out spin–orbit coupling, which narrows the ground state's gap by 0.27 eV. HSE06 can make a gap this wide too narrow, and both limits too hopeful. In our tests the limits were up to 0.7 eV too hopeful in main-group oxides and nitrides, and the gaps fell shortest in salts, while those of titanates and a tantalate were about right. The chemical potentials are bounded by the crystal's competing phases, calculated in our DFT code with r²SCAN+rVV10 at 0 K, and by O₂ at 1000 K and 1 bar, with free energies from CODATA and the NIST-JANAF tables. Any lower form of its own formula is ignored.", "p-type limit: 1.17 eV, counted from the valence-band top into the gap. With the Fermi level there, Te on Bi (+) costs nothing. This is in the growth that favours p-type doping most, with chemical potentials, counted from the elements at 0 K, of −2.18 eV for Bi, −6.15 eV for W, −1.24 eV for Te and −1.10 eV for O, in equilibrium with O₂ gas at 1000 K and 1 bar, solid Bi₂WO₆ from the Materials Project and solid BiTeO₄ from the Materials Project.", "In that growth, with the Fermi level at the valence-band top, the formation energies, in the order in which the donors would pin it, are −1.17 eV for Te on Bi (+), −1.86 eV for the O vacancy (2+), −4.16 eV for Te on O (6+), −5.06 eV for W on O (8+), −2.27 eV for interstitial Te (4+), −1.70 eV for W on Bi (3+), −2.51 eV for Te on O (5+, spin 1/2), −0.97 eV for the TeO₃ vacancy (2+), −2.82 eV for interstitial W (6+), −3.13 eV for W on O (7+, spin 1/2), −2.20 eV for Bi on O (5+), −0.79 eV for W on Te (2+), −1.48 eV for Te on O (4+), −1.76 eV for interstitial W (5+, spin 1/2), −2.04 eV for interstitial Te (6+), −0.70 eV for interstitial Bi (3+), −1.13 eV for W on O (6+), −0.52 eV for Bi on O (4+, spin 1/2), −0.34 eV for interstitial Te (3+, spin 1/2), −0.33 eV for W on O (5+, spin 1/2), 0.38 eV for Te on O (3+, spin 1/2), 0.26 eV for W on Bi (2+, spin 1/2), 0.87 eV for Bi on O (3+), 1.35 eV for W on O (4+), 1.22 eV for Te on O (2+), 1.63 eV for interstitial Bi (2+, spin 1/2), 3.61 eV for W on O (3+, spin 1/2), 2.88 eV for Bi on O (2+, spin 1/2), 1.73 eV for W on Te (+, spin 1/2), 3.30 eV for Te on O (+, spin 1/2), 6.72 eV for W on O (2+), 6.76 eV for O on Te (2+), 4.78 eV for Bi on O (+), 11.40 eV for O on W (2+), 7.17 eV for O on Te (+, spin 1/2), 7.30 eV for O on Bi (+) and 9.40 eV for W on O (+, spin 1/2). Where a defect costs more at a greater charge, by these energies it never takes that charge with the Fermi level in the gap. Te on Bi (+) has 6 O at 1.93 to 2.64 Å, where Bi had 6 O at 2.25 to 2.56 Å, and lies 0.4 Å off the site.", "n-type limit: 1.21 eV, counted from the conduction-band bottom into the gap. With the Fermi level there, Bi on W (3−) costs nothing. This is in the growth that favours n-type doping most, with chemical potentials, counted from the elements at 0 K, of −1.40 eV for Bi, −4.39 eV for W, 0.00 eV for Te and −1.68 eV for O, in equilibrium with elemental Te, solid TeO₂ from the Materials Project and solid Bi₂W₃O₁₀(TeO₃)₂ from the Materials Project.", "In that growth, with the Fermi level at the conduction-band bottom, the formation energies, in the order in which the acceptors would pin it, are −3.63 eV for Bi on W (3−), −2.20 eV for Te on W (2−), −1.98 eV for interstitial O (2−), −2.94 eV for the Bi vacancy (3−), −5.36 eV for the W vacancy (6−), −0.80 eV for Bi on Te (−), −3.15 eV for the Te vacancy (4−), −3.61 eV for O on Bi (5−), −4.76 eV for O on W (7−, spin 1/2), −5.29 eV for O on W (8−), −1.10 eV for Bi on W (2−, spin 1/2), −2.59 eV for O on W (6−), −1.71 eV for O on Bi (4−, spin 1/2), −2.08 eV for the W vacancy (5−, spin 1/2), −0.21 eV for Te on W (−, spin 1/2), −0.62 eV for the Te vacancy (3−, spin 1/2), −0.82 eV for O on W (5−, spin 1/2), −0.60 eV for O on Te (4−), 0.37 eV for Te on O (4−), 0.40 eV for O on Bi (3−), 0.66 eV for the Bi vacancy (2−, spin 1/2), 1.02 eV for Te on O (3−, spin 1/2), 1.22 eV for O on Te (3−, spin 1/2), 2.22 eV for O on W (4−), 0.68 eV for interstitial O (−, spin 1/2), 1.48 eV for Te on O (2−), 4.68 eV for W on O (5−, spin 1/2), 1.02 eV for Bi on W (−), 3.33 eV for Bi on O (3−), 2.41 eV for O on Bi (2−, spin 1/2), 3.70 eV for O on W (3−, spin 1/2), 4.98 eV for W on O (4−), 3.37 eV for O on Te (2−), 5.98 eV for W on O (3−, spin 1/2), 4.22 eV for Bi on O (2−, spin 1/2), 2.63 eV for Te on O (−, spin 1/2), 6.14 eV for O on W (2−), 7.00 eV for W on O (2−), 5.04 eV for O on Bi (−), 5.07 eV for Bi on O (−), 5.68 eV for O on Te (−, spin 1/2), 8.15 eV for W on O (−, spin 1/2) and 9.14 eV for O on W (−, spin 1/2). Bi on W (3−) has 6 O at 2.20 to 2.48 Å, where W had 6 O at 1.77 to 2.19 Å, and lies 0.4 Å off the site, and 2 O atoms have moved 0.9 Å away from the defect's site.", "Interstitial Bi (5+), interstitial Bi (4+), interstitial Te (5+), O on Bi (3+), O on Bi (2+), O on Te (4+), O on Te (3+), O on W (4+), O on W (+), O on W (3+), Bi on Te (+), Te on Bi (3+) and Te on Bi (2+) are left out, since each doesn't hold that charge here, and takes electrons from the valence band or from distant atoms. O on Te (6−) and O on Te (5−) are left out, since each doesn't hold that charge here, and gives electrons to the conduction band or to distant atoms. Whether a defect holds a charge was tested only in PBEsol or r²SCAN, so a state that is left out might be held with the Fermi level between r²SCAN's band edge and HSE06's. A hole or an electron in a wide orbital that is made of a band's own states is taken to move with that band's edge from r²SCAN to HSE06. The formation energies above include that change, which is 0.99 eV for O on Bi (+), 0.99 eV for O on Te (2+), 0.99 eV for O on Te (+, spin 1/2), 1.99 eV for O on W (2+), 0.50 eV for the Bi vacancy (2−, spin 1/2) and 0.50 eV for the W vacancy (5−, spin 1/2).", "The remaining notes are on the crystal's structure and ground state.", "The ground state's band edges weren't searched for again with spin–orbit coupling, so its gap with that may be too wide."]}, "run_times": {"this_property": ["Our DFT code, r²SCAN single point (30 atoms, 24 k-points): 17 s on 4 vCPUs (AMD EPYC).", "Our DFT code, r²SCAN single point (30 atoms, 108 k-points): 17 s on 16 vCPUs (AMD EPYC).", "Our DFT code, r²SCAN single point with band energies, 2 runs (30 atoms, 24 k-points): 10 s (bands at 44 k-points) and 10 s (bands at 12 k-points) on 16 vCPUs (AMD EPYC).", "Our DFT code, HSE06 single point with band energies (30 atoms, 24 k-points, bands at 1 k-point): 2.9 min on 16 vCPUs (AMD EPYC).", "Our DFT code, r²SCAN single point with band energies (30 atoms, 60 k-points, bands at 4 k-points): 19 s on 16 vCPUs (Intel Xeon).", "Our DFT code, r²SCAN DFPT Γ-point phonons, permittivity and Born charges with their ground state (30 atoms, 24 k-points, further k-points of its own for the field's response): 1.8 min on 16 vCPUs (Intel Xeon).", "pydefect, finite-size charge corrections, 295 runs: 2 to 4 s each on 4 vCPUs, summing to 10 min.", "Its runs, timed or not, include those on the perfect crystal, and any on an element, but not those behind its hull of competing phases."]}}